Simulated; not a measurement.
{"formula": "Bi3Se4Br", "space_group": "C2/m", "property": "band gap under pressure", "method": {"name": "r²SCAN+rVV10, from cells of slightly less and more volume with the shape and atoms relaxed, at 0 K", "program": "dft", "known_error": "In our tests of r²SCAN on nine mostly stiff crystals without moments, the gap's dE/d ln V was on average 1.0 eV from the measured one and its dE/dP 7 meV per GPa, though a soft crystal's error per GPa can be many times that."}, "notes": ["The slopes leave out spin–orbit coupling, which can change them.", "The remaining notes are on the crystal's structure and ground state.", "Without spin–orbit coupling, the gap in r²SCAN+rVV10 of a compound of Pb, Bi or Po can be far wider than the real one, as it is in PbTe and Bi₂Te₃.", "With spin–orbit coupling a gap in r²SCAN+rVV10 is usually too narrow, so it needn't be nearer the real one than the gap without."], "caution": "Some of these results are doubtful; see the notes after them.", "values": {"gap_slope_with_pressure_meV_per_GPa": null, "gap_slope_with_log_volume_eV": null, "least_direct_gap_slope_with_log_volume_eV": 0.56, "hydrostatic_bulk_modulus_GPa": 33.5}, "structure": {"cell": {"a": 20.664, "b": 4.077, "c": 12.048, "beta": 114.8}, "sites": [["Bi", "4i", 0.09, 0, 0.4664], ["Bi", "4i", 0.1489, 0, 0.9116], ["Bi", "4i", 0.3271, 0, 0.7624], ["Se", "4i", 0.0755, 0, 0.2284], ["Se", "4i", 0.2538, 0, 0.1424], ["Se", "4i", 0.3111, 0, 0.4765], ["Se", "4i", 0.4168, 0, 0.0095], ["Br", "4i", 0.4558, 0, 0.3337]], "relaxed_in": "r²SCAN+rVV10", "starting_structure": "a calculated one from the Materials Project"}, "ground_state": {"method": "r²SCAN+rVV10", "program": "dft", "energy_above_hull_meV_per_atom": 4, "band_gap_eV": 1.29, "band_gap_with_spin_orbit_eV": 0.77, "magnetic_order": "none"}, "notes_on_the_results": {"notes": ["With 2% less and more volume (steps of 0.02 in ln V), and the shape and atoms relaxed, the pressure changes by +0.72 and −0.62 GPa, which is a bulk modulus of 33.5 GPa. Each 1% of volume changes a by 0.42%, b by 0.20% and c by 0.29%, and the angles too.", "The r²SCAN+rVV10 gap changes by −21 meV when squeezed and by +10 meV when stretched. Those make no single slope. The squeezed side alone gives a dE/d ln V of 1.04 eV and the stretched side 0.52, and neither counts as a result.", "The least direct gap changes by −13 meV when squeezed and by +10 meV when stretched, so its dE/d ln V is 0.56 eV and its dE/dP is −16.8 meV per GPa.", "A slope of under 1 eV in the volume is within the method's error, so even its sign is unsure."]}, "run_times": {"this_property": ["r²SCAN+rVV10 relaxation in a fixed cell, 7 runs (16 atoms, 81 k-points): from 15 s to 44 s (both of those: 4 steps) on 16 vCPUs, summing to 3.1 min.", "r²SCAN+rVV10 single point with band energies, 3 runs (16 atoms, 24 k-points): from 6 s (bands at 40 k-points) to 18 s (bands at 35 k-points) on 16 vCPUs, summing to 38 s.", "Together these used 61 vCPU-minutes."]}}